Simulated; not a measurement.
{"formula": "Sr4Ge3Si", "space_group": "Pmm2", "property": "relaxed structure and formation energy", "method": {"name": "r²SCAN", "program": "dft", "known_error": "On alloys and other crystals with few anions or none in our tests, it missed measured formation enthalpies by 0.05 eV per atom and volumes by 1.5% on average. Its competing phases and elements may have used one too. Put on one zero, their energies agreed within 0.13 meV per atom in nine of ten, but about one magnetic run in fifty ended in another state."}, "notes": ["A learned potential took the relaxation's first steps, and DFT finished it. No distortion of lower symmetry was looked for, except any that an order of spins or orbitals brings, so the crystal may be unstable against one.", "The hull is built from a list of measured and predicted phases of these elements, in the same method. Most of those were relaxed by a learned potential and then loosely by DFT, which in a few left the potential's cell as it was.", "The states at the Fermi level are averaged over about 0.1 eV.", "A label such as Sr1 counts that element's sites, in the structure's order.", "Our list of phases has no other structure of this formula, so none was compared."], "values": {"formation_energy_eV_per_atom": -0.674, "energy_above_hull_meV_per_atom": 4, "cohesive_energy_eV_per_atom": 3.61, "band_gap_eV": 0.0, "states_at_fermi_level_per_eV_per_atom": 0.26, "unenhanced_sommerfeld_coefficient_mJ_per_K2_per_mol_of_atoms": 0.62, "density_g_per_cm3": 4.34, "volume_Å3_per_atom": 28.51, "magnetic_order": "none", "dimensions_of_bonding": 3, "is_polar": true, "nearest_neighbours_Å": {"Ge–Si": 2.57, "Ge–Ge": 2.62, "Sr–Ge": 3.27, "Sr–Si": 3.29}, "neighbours": {"Sr1": "4 Si at 3.29 Å, 3 Ge (1 at 3.33 and 2 at 3.35 Å) and 8 Sr (2 at 3.73, 4 at 4.09 and 2 at 4.16 Å)", "Sr2": "7 Ge (4 at 3.27, 1 at 3.36 and 2 at 3.37 Å) and 8 Sr (2 at 3.75, 4 at 4.10 and 2 at 4.16 Å)", "Sr3": "5 Ge (4 at 3.28 and 1 at 3.34 Å), 2 Si at 3.33 Å and 8 Sr (2 at 3.73, 4 at 4.10 and 2 at 4.16 Å)", "Sr4": "6 Ge (4 at 3.28 and 2 at 3.38 Å), 1 Si at 3.35 Å and 8 Sr (2 at 3.75, 4 at 4.09 and 2 at 4.16 Å)", "Ge1 and Ge3": "2 Ge at 2.62 Å (105° apart) and 7 Sr at 3.27 to 3.38 Å", "Ge2": "2 Si at 2.57 Å (108° apart) and 7 Sr (4 at 3.28, 2 at 3.35 and 1 at 3.36 Å)", "Si": "2 Ge at 2.57 Å (108° apart) and 7 Sr (4 at 3.29, 2 at 3.33 and 1 at 3.35 Å)"}, "lowest_mixture_of_other_formulas": [{"formula": "SrGe", "space_group": "Cmcm", "share_of_atoms": 0.75, "formation_energy_eV_per_atom": -0.721, "structure_is_from": "the Materials Project"}, {"formula": "SrSi", "space_group": "Cmcm", "share_of_atoms": 0.25, "formation_energy_eV_per_atom": -0.547, "structure_is_from": "the Materials Project"}], "energy_above_that_mixture_meV_per_atom": 4}, "structure": {"cell": {"a": 4.157, "b": 4.832, "c": 11.355}, "sites": [["Sr", "1a", 0, 0, 0], ["Sr", "1b", 0, 0.5, 0.5001], ["Sr", "1c", 0.5, 0, 0.7276], ["Sr", "1d", 0.5, 0.5, 0.2253], ["Ge", "1a", 0, 0, 0.2932], ["Ge", "1b", 0, 0.5, 0.7962], ["Ge", "1c", 0.5, 0, 0.4339], ["Si", "1d", 0.5, 0.5, 0.9298]], "relaxed_in": "r²SCAN", "before_relaxation": {"source": "a guess, made by putting other elements into another crystal's structure, and relaxing or resizing it with learned potentials", "space_group": "Pmm2", "cell": {"a": 4.158, "b": 4.817, "c": 11.41}, "sites": [["Sr", "1a", 0, 0, 0], ["Sr", "1b", 0, 0.5, 0.499], ["Sr", "1c", 0.5, 0, 0.7283], ["Sr", "1d", 0.5, 0.5, 0.226], ["Ge", "1a", 0, 0, 0.2918], ["Ge", "1b", 0, 0.5, 0.795], ["Ge", "1c", 0.5, 0, 0.4347], ["Si", "1d", 0.5, 0.5, 0.9297]]}}, "notes_on_the_results": {"notes": ["The formation energy is relative to fcc Sr (ferromagnetic in r²SCAN, unlike the real metal; the moments lower it by about 8 meV per atom), diamond Ge and diamond Si.", "The relaxed crystal is itself among the listed phases, one built by analogy with a form of Ho₄Ge₃Si.", "No moments survive from a start with parallel spins.", "Its electrons could fill whole bands, but these overlap the next by at least 0.74 eV."]}, "run_times": {"relaxation_and_ground_state": ["The learned potential PET-MAD, first guess at the structure, which DFT may not use (8 atoms): 13 s on 4 vCPUs (AMD EPYC).", "r²SCAN single point, 4 runs (8 atoms): from 16 s (40 k-points, spin-polarised) to 28 s (378 k-points) on 4 vCPUs (AMD EPYC), summing to 83 s.", "r²SCAN relaxation (8 atoms, 168 k-points, 5 steps): 19 s on 16 vCPUs (AMD EPYC).", "r²SCAN single point with band energies, 2 runs (8 atoms, 192 k-points): 19 s (bands at 186 k-points) and 26 s (bands at 593 k-points) on 16 vCPUs (AMD EPYC).", "r²SCAN single point with band energies, 2 runs (8 atoms, 192 k-points): 17 s (bands at 10 k-points) and 30 s (bands at 27 k-points) on 4 vCPUs (AMD EPYC).", "Together these used 27 vCPU-minutes."]}}